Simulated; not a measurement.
{"formula": "MnIBr4", "space_group": "C2/c", "property": "magnetic ordering temperature, exchange couplings and magnons", "method": {"name": "r²SCAN linear response, with a classical Monte Carlo", "program": "The DFT code and UppASD 6.0.2"}, "notes": ["The spins are turned slightly, with all the electrons free to relax, and the energy is mapped on E = −Σ J e·e over pairs of unit vectors, so a positive J favours parallel spins.", "The response leaves out the U with which the crystal was relaxed.", "The Curie–Weiss temperature is much rougher than an ordering temperature, and can have the wrong sign where couplings compete.", "A coupling's neighbours are the number of such pairs that an atom of its first site has, on average.", "The values leave out spin–orbit coupling.", "The remaining notes are on the crystal's structure and ground state.", "r²SCAN+U+rVV10 can choose the wrong magnetic order, or give one to a crystal that really has none."], "caution": "Some of these results are doubtful; see the notes after them.", "values": {"curie_temperature_K": 143, "mean_field_temperature_K": 180, "curie_weiss_temperature_K": 180, "model_keeps_the_order": true, "magnon_bandwidth_meV": 36, "spin_wave_stiffness_meV_Å2": 194, "exchange_stiffness_pJ_per_m": 1.6, "mean_spins_with_what_they_induce_μB": {"Mn": 4.0}, "chief_couplings": [{"pair": "Mn–Mn", "distance_Å": 3.71, "neighbours": 2, "J_meV": -0.48}, {"pair": "Mn–Mn", "distance_Å": 6.73, "neighbours": 2, "J_meV": 2.1}, {"pair": "Mn–Mn", "distance_Å": 7.51, "neighbours": 2, "J_meV": 1.8}, {"pair": "Mn–Mn", "distance_Å": 7.7, "neighbours": 2, "J_meV": 3.1}, {"pair": "Mn–Mn", "distance_Å": 8.54, "neighbours": 2, "J_meV": 8.7}, {"pair": "Mn–Mn", "distance_Å": 9.27, "neighbours": 2, "J_meV": 2.5}, {"pair": "Mn–Mn", "distance_Å": 10.84, "neighbours": 2, "J_meV": 2.2}]}, "structure": {"cell": {"a": 8.538, "b": 16.013, "c": 6.732, "beta": 120.87}, "sites": [["Mn", "4e", 0, 0.0488, 0.25], ["I", "4e", 0, 0.6646, 0.25], ["Br", "8f", 0.1829, 0.1842, 0.2299], ["Br", "8f", 0.2103, 0.0535, 0.6929]], "relaxed_in": "r²SCAN+U+rVV10 (U = 1.7 eV on Mn)", "starting_structure": "a calculated one from the Alexandria database"}, "ground_state": {"method": "r²SCAN+U+rVV10", "program": "dft", "energy_above_hull_meV_per_atom": 80, "magnetic_order": "ferromagnetic"}, "notes_on_the_results": {"notes": ["An oxide or a halide without a gap is often a false metal, whose couplings can be far from the real crystal's.", "In this calculation it is a metal. The moment on I (0.23 μB) counts as induced, and not as a spin. Induced moments are by Hirshfeld's partitioning.", "All of one atom's couplings add up to: Mn +46.5 meV. The model fades them out between 12 and 24 Å, and each sum is of the faded ones, though the chief couplings are given whole.", "In the model this order is stable against every small turn, so no spiral, canting or other order lies lower.", "The magnons are from linear spin-wave theory without anisotropy. Their stiffness is the geometric mean of three principal values that run from 56 to 470 meV Å². The higher magnons would be broadened by the electrons' spin flips.", "The response is on a k-mesh of 275 points, with a smearing of 0.1 eV.", "A metal's distant couplings converge slowly. In our test on 142 metals of up to 16 atoms, by the force theorem, a k-mesh 1.5 times as fine, with the couplings faded out by 36 Å, changed the mean-field temperature by a median 1%. It changed those stiffnesses and magnon speeds that we would give as values by a median 3%, and one in ten by over 14%, and it reversed the order's stability against small turns in 9 of the metals.", "The remaining notes are on the crystal's structure and ground state.", "The crystal's relaxation moved far from the starting structure.", "The crystal comes out as a metal with its U, which suits insulators: a U favours moments, and an order of charges or orbitals that would open a gap can be missed."]}, "run_times": {"this_property": ["r²SCAN single point (12 atoms, 40 k-points, spin-polarised, light settings): 69 s on 4 vCPUs (Intel Xeon).", "r²SCAN single point with exchange couplings (12 atoms, 275 k-points, spin-polarised): 11 min on 8 vCPUs (Intel Xeon).", "UppASD, classical Heisenberg Monte Carlo temperature scan with the model's ground state and spin waves (2 spins and 290 couplings per cell, supercells of some thousands of spins): 2.5 min on 2 vCPUs (AMD EPYC).", "Together these used 1.7 vCPU-hours."]}}